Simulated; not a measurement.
{"formula": "Cs2CeI4Br2", "space_group": "C2/m", "property": "relaxed structure and formation energy", "method": {"name": "r²SCAN+rVV10", "program": "dft", "known_error": "On compounds with a large volume per atom in our tests, it missed measured formation enthalpies by 0.06 eV per atom and volumes by 1.7% on average. Its competing phases and elements may have used any of our builds. Put on one zero, their energies agreed within 0.13 meV per atom in nine of ten, but about one magnetic run in fifty ended in another state."}, "notes": ["The values with spin–orbit coupling rest on a further run, with no atom moved. All the others leave it out.", "The hull is built from a list of measured and predicted phases of these elements, in the same method. Most of those were relaxed by a learned potential and then loosely by DFT, which in a few left the potential's cell as it was.", "The formation energy is relative to bcc Cs, fcc Ce, solid I₂ and solid Br₂.", "Our list of phases has no other structure of this formula, so none was compared.", "r²SCAN leaves the 4f electron of trivalent Ce at the Fermi level, which can make an insulator a metal. A partly filled 4f shell has several states in r²SCAN, and a calculation can end in one that is up to 0.1 eV per atom above the lowest.", "With spin–orbit coupling a gap in r²SCAN+rVV10 is usually too narrow, so it needn't be nearer the real one than the gap without."], "caution": "Some of these results are doubtful; see the notes after them.", "values": {"formation_energy_eV_per_atom": -1.715, "energy_above_hull_meV_per_atom": 7, "cohesive_energy_eV_per_atom": 3.35, "band_gap_eV": 0.93, "gap_is_direct": true, "least_direct_gap_eV": 0.93, "density_g_per_cm3": 4.61, "volume_Å3_per_atom": 42.93, "magnetic_order": "none", "formation_energy_with_spin_orbit_eV_per_atom": -1.712, "band_gap_with_spin_orbit_eV": 0.81, "least_direct_gap_with_spin_orbit_eV": 0.81, "dimensions_of_bonding": 3, "is_polar": false, "nearest_neighbours_Å": {"Ce–Br": 2.76, "Ce–I": 3.02, "Cs–Br": 3.71}, "neighbours": {"Cs": "3 Br (1 at 3.71 and 2 at 4.15 Å) and 8 I at 3.98 to 4.13 Å [1 more Br at 4.78 Å]", "Ce": "2 Br at 2.76 Å and 4 I at 3.02 Å [CeBr₂I₄ octahedron]", "I": "1 Ce at 3.02 Å and 4 Cs at 3.98 to 4.13 Å", "Br": "1 Ce at 2.76 Å and 3 Cs (1 at 3.71 and 2 at 4.15 Å)"}, "lowest_mixture_of_other_formulas": [{"formula": "Cs2CeI6", "space_group": "Fm-3m", "share_of_atoms": 0.556, "formation_energy_eV_per_atom": -1.58, "structure_is_from": "Alexandria"}, {"formula": "Cs2CeBr5", "space_group": "Pnma", "share_of_atoms": 0.296, "formation_energy_eV_per_atom": -2.168, "structure_is_by_analogy": true}, {"formula": "CsI3", "space_group": "Pnma", "share_of_atoms": 0.099, "formation_energy_eV_per_atom": -0.954, "structure_is_from": "the Materials Project"}, {"formula": "CeBr3", "space_group": "P6_3/m", "share_of_atoms": 0.049, "formation_energy_eV_per_atom": -2.185, "structure_is_from": "the Materials Project"}], "energy_above_that_mixture_meV_per_atom": 7}, "structure": {"cell": {"a": 13.933, "b": 8.29, "c": 8.487, "beta": 127.98}, "sites": [["Cs", "4i", 0.2485, 0, 0.7732], ["Ce", "2a", 0, 0, 0], ["I", "8j", 0.0229, 0.2552, 0.2756], ["Br", "4i", 0.2492, 0, 0.2106]], "relaxed_in": "r²SCAN+rVV10", "before_relaxation": {"source": "a calculated one, made by putting other elements into a structure from the Materials Project or the Crystallography Open Database and relaxing it with the learned potential PET-OMat", "space_group": "C2/m", "cell": {"a": 14.749, "b": 8.553, "c": 8.607, "beta": 125.42}, "sites": [["Cs", "4i", 0.2506, 0, 0.7634], ["Ce", "2a", 0, 0, 0], ["I", "8j", 0.0233, 0.2511, 0.2716], ["Br", "4i", 0.2298, 0, 0.1829]]}}, "notes_on_the_results": {"notes": ["DFT reaches this structure both by itself and after a learned potential has taken the relaxation's first steps. Its relaxation looked for no distortion of lower symmetry, except any that an order of spins or orbitals brings. A separate calculation of its harmonic phonons, in the same method, gave an imaginary mode. That may mean that the crystal would distort at 0 K. These values are for the structure as given.", "No moments survive from a start with parallel spins.", "The band gap is direct, at Γ.", "At its size, the gap in r²SCAN+rVV10 is typically 20 to 40% too narrow, by our tests, and can be under half the real one.", "Its Ce comes out tetravalent, with no moment, which is doubtful in a compound without N, O, F or Cl: in our tests Ce was trivalent in all 30 such compounds that had a gap and a measured structure, though most of their formulas ask for that. So the real crystal, if it exists, may have moments on Ce, and then a narrower gap or none, whatever the method's usual error."]}, "run_times": {"relaxation_and_ground_state": ["The learned potential PET-MAD, first guess at the structure, which DFT may not use (9 atoms): 14 s on 4 vCPUs (Intel Xeon).", "r²SCAN+rVV10 single point, 3 runs (9 atoms): from 12 s (3×3×3 k-mesh) to 25 s (24 k-points, spin-polarised) on 4 vCPUs (Intel Xeon), summing to 58 s.", "r²SCAN+rVV10 single point, 2 runs (9 atoms, 128 k-points): 6 to 7 s each on 16 vCPUs (AMD EPYC).", "r²SCAN+rVV10 relaxation, 4 runs (9 atoms): from 6 s (3×3×3 k-mesh, 2 steps) to 10 s (48 k-points, 7 steps) on 16 vCPUs, summing to 31 s.", "r²SCAN+rVV10 single point with band energies, 2 runs (9 atoms, 4×4×4 k-mesh): 10 s (bands at 22 k-points) and 17 s (bands at 106 k-points) on 16 vCPUs (Intel Xeon).", "r²SCAN+rVV10+SOC single point with band energies, 2 runs (9 atoms, 3×3×3 k-mesh): 10 s (with a search for the band edges over many further k-points) and 17 s (bands at 10 k-points) on 16 vCPUs.", "Together these used 31 vCPU-minutes."]}}